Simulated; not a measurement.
{"formula": "La2Zr2O7", "space_group": "Fd-3m", "property": "Seebeck coefficient against doping and temperature", "of": {"carriers": "electrons"}, "method": {"name": "Boltzmann equation at a constant relaxation time, on r²SCAN's bands with spin–orbit coupling", "program": "The DFT code and BoltzTraP2 26.3.1", "known_error": "In our only tests with gaps over 1 eV in r²SCAN, on three oxides and TiCoSb, whose gaps reach 2.2 eV, it fell short of all 14 measured coefficients, typically by a third."}, "notes": ["BoltzTraP2 interpolated the bands from 27 k-points that symmetry leaves distinct, and misses further points near the edges by about 4 meV.", "Each mass is that of one parabolic band with as many electrons and the same conductivity or Seebeck coefficient.", "While one sign of carrier conducts, the coefficient depends on how the relaxation time changes with energy, and not on its length. The second set of values has scattering in proportion to the density of states, which in doped crystals missed measurements by more, nearly always falling short, and sometimes had the wrong sign.", "Doping only moves the Fermi level in the static crystal's bands, which is crude at 10²¹ per cm³. Phonon drag and polarons are left out, and whether the crystal can be so doped or so heated isn't calculated.", "The remaining notes are on the crystal's structure and ground state.", "The gap in r²SCAN is typically 20 to 30% too narrow, by our tests."], "caution": "The crystal's structure or ground state is in some doubt; see the notes after the results.", "values": {"net_doping_per_cm3": [1e+18, 1e+19, 1e+20, 1e+21], "seebeck_coefficient_microvolt_per_K": {"300 K": [-518, -322, -151, -86], "600 K": [-680, -482, -294, -149], "900 K": [-762, -564, -369, -190]}, "seebeck_coefficient_with_scattering_by_density_of_states_microvolt_per_K": {"300 K": [-448, -254, -80, 48], "600 K": [-580, -382, -190, -34], "900 K": [-668, -470, -275, -104]}, "conductivity_over_relaxation_time_1e18_per_ohm_m_s": {"300 K": [0.019, 0.19, 1.6, 7.3], "600 K": [0.0088, 0.087, 0.81, 5.3], "900 K": [0.0052, 0.052, 0.5, 4.1]}, "fermi_level_above_the_conduction_band_bottom_eV": {"300 K": [-0.09, -0.03, 0.04, 0.15], "600 K": [-0.28, -0.16, -0.04, 0.1], "900 K": [-0.5, -0.33, -0.15, 0.05]}, "conductivity_mass_in_electron_masses": {"300 K": [1.4, 1.5, 1.7, 3.8], "600 K": [3.2, 3.2, 3.5, 5.3], "900 K": [5.4, 5.4, 5.6, 6.9]}, "seebeck_mass_in_electron_masses": {"300 K": [1.2, 1.2, 1.3, 3.0], "600 K": [2.1, 2.1, 2.2, 3.0], "900 K": [2.7, 2.7, 2.7, 2.9]}, "highest_power_factor_over_relaxation_time_1e10_W_per_m_K2_s": {"300 K": 5.5, "600 K": 12, "900 K": 15}, "doping_at_that_power_factor_per_cm3": {"300 K": 1e+21, "600 K": 1e+21, "900 K": 1e+21}, "seebeck_coefficient_at_that_power_factor_microvolt_per_K": {"300 K": -86, "600 K": -149, "900 K": -190}, "with_a_coefficient_of_at_least_100_microvolt_per_K": {"highest_power_factor_over_relaxation_time_1e10_W_per_m_K2_s": {"300 K": 4.0}, "doping_at_that_power_factor_per_cm3": {"300 K": 3e+20}, "seebeck_coefficient_at_that_power_factor_microvolt_per_K": {"300 K": -100}}, "gap_of_these_bands_eV": 4.53}, "structure": {"origin_choice": 2, "cell": {"a": 10.814}, "sites": [["La", "16c", 0, 0, 0], ["Zr", "16d", 0.5, 0.5, 0.5], ["O", "8a", 0.125, 0.125, 0.125], ["O", "48f", 0.4184, 0.125, 0.125]], "relaxed_in": "r²SCAN", "starting_structure": "a measured one from the Crystallography Open Database"}, "ground_state": {"method": "r²SCAN", "program": "dft", "energy_above_hull_meV_per_atom": 0, "magnetic_order": "none"}, "notes_on_the_results": {"notes": ["The bands have a gap of 4.53 eV, against a gap of 4.56 eV without spin–orbit coupling. r²SCAN puts empty f bands too low and filled ones too high, so these results would be unreliable if the narrow f bands of La lay near a band edge, which this calculation doesn't tell.", "Within 0.3 eV of their bottom, the conduction bands have minima at Γ (one valley) and at X (3 valleys, shared by 2 bands, 0.17 eV higher). Valleys with a barrier of under 15 meV between them count as one.", "The highest power factor is sought among the dopings of 10¹⁷ to 10²¹ per cm³ that give the coefficient the carriers' own sign, and leave the Fermi level within 0.5 eV of the gap. At 300, 600 and 900 K it is still rising at one of those limits. At 300 K its coefficient is under 100 μV/K in size, so the carriers' own conduction of heat would leave a poor thermoelectric.", "The remaining notes are on the crystal's structure and ground state.", "Learned potentials relaxed some other structures of this formula and put them higher, and DFT didn't calculate them, so one may still be lower."]}, "run_times": {"this_property": ["r²SCAN+SOC single point with band energies, 3 runs (22 atoms, 3×3×3 k-mesh): from 19 s (bands at 2 k-points) to 1.8 min (bands at 35 k-points) on 16 vCPUs, summing to 3.2 min.", "BoltzTraP2, band interpolation and Boltzmann transport (22 atoms, 34 bands, 27 irreducible k-points): 9 s on 4 vCPUs (AMD EPYC).", "BoltzTraP2, band interpolation and search for valleys (22 atoms, 34 bands, 27 irreducible k-points): 3 s on 4 vCPUs (AMD EPYC).", "Together these used 52 vCPU-minutes."]}}